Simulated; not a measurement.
{"conductor": "Mo (bcc)", "grain_boundary": "asymmetric 61.9° boundary (1 -5 5)/(-7 -1 1) (Σ17)", "guest": "C", "series": ["One C atom in each repeat of the asymmetric 61.9° boundary (1 -5 5)/(-7 -1 1) (Σ17) of Mo (bcc)"], "method_of_the_energies": "Plane-wave PAW DFT in our DFT code, at 0 K, without vibrations or spin–orbit coupling. The periodic cell has 276 atoms, and two boundaries about 15 Å apart, which an inversion makes alike. r²SCAN relaxed its atoms (to 0.015 eV/Å, on a coarser mesh, and without the program's test for saddles) and its third vector. The energies are single points on a mesh of 14 k-points in the whole zone, in a single layer along the normal, with a Gaussian smearing of 0.15 eV extrapolated to none, and with the search for lower electronic states on. Those in PBEsol and RPBE are on r²SCAN's structures, scaled evenly to each method's own bulk volume. The plane waves fade out smoothly around 540 eV in r²SCAN, 510 eV in PBEsol and 510 eV in RPBE. The segregation energy is the cost of moving the guest to the boundary from the perfect crystal, so a negative one favours the boundary. In the perfect crystal the guest has the lowest of 2 forms that r²SCAN relaxed, in holes that a learned potential proposed or in an atom's place. That cell is fixed, and has 144 sites and 64 k-points. Any of the host's atoms that are gained or lost count at the bulk's energy. The clean boundary has the same cutoffs and k-points.", "method_of_the_resistance": "Landauer transmission at zero bias between two semi-infinite perfect crystals, from plane-wave PAW DFT in our DFT code, in r²SCAN, PBEsol and LAK (the meta-GGA of Lebeda, Aschebrock and Kümmel), all on one structure. The junction's potential comes from a slab of 411 atoms, with about 15 Å or more of each crystal, k-points that span 38 Å or more, a Gaussian smearing of 0.1 eV and no search for lower electronic states. Each crystal's potential comes from a bulk run of its own. The plane waves fade out smoothly around 540 eV in r²SCAN, 510 eV in PBEsol and 570 eV in LAK. The conductance per area, G, is averaged over the electrons' energies at 300 K, with the atoms at rest, and is summed over 38 inequivalent k-points in r²SCAN, on a fixed mesh of 12×6. With G₁ and G₂ the perfect crystals' ballistic conductances, the specific resistance is 1/G − (1/G₁ + 1/G₂)/2, a formula that takes the arriving electrons' directions to be randomised. 1 fΩ m² is 10⁻¹⁵ Ω m². The junction is one boundary of the periodic cell, cut midway to the next on each side, and not relaxed again. The program's second, refined self-consistent run was left out.", "structure_found_by": "The clean boundary is the lowest that r²SCAN relaxed after a search on learned potentials. The learned potential PET-MAD relaxed one C atom in each of 236 of the boundary's holes, which gave 64 unlike sites that lie within 4 Å of its plane and beside a disturbed atom. This series takes that potential's three lowest, and others spread evenly over its ranks. This one was number 1 from the lowest, and r²SCAN relaxed it, with no annealing. The guests repeat with the cell.", "tests": "For three lone O and C atoms at such boundaries in Ru and Cu, finer meshes at the boundary changed the segregation energy by at most 0.025 eV (2.5%). A finer sum over k-points, with 15 Å of each crystal in place of 11, changed the added resistance by at most 3% of itself. Thicker grains weren't tested with a guest. Without one, grains about 1.7 times as thick changed the resistance by 7% in MoSi2, by 4% in Cu and by under 2% in seven other conductors. On 15 ordered grain boundaries in 11 conductors, 25 Å of each crystal in the slab changed the resistance by at most 0.5%. As a second code, SIESTA with TBtrans repeated 21 of our smaller general boundaries and faults in PBEsol, on the same structures and by the same formula. Of those, 9 had guests, and all were drawn at random. Our DFT code's whole resistance differed from SIESTA's by a median 0.9%, and by at most 19%.", "lab_check": "We found no usable measurement of what a known amount of an impurity adds to a boundary's resistance. On elemental metals' clean boundaries this method missed its lab check, as in earlier studies, since real polycrystals resisted up to several times as much. These energies haven't been compared with measurements.", "geometry": {"chosen": "At random, from the boundaries with unlike planes on the two sides that fit a small periodic cell, are turned by over 15° and lie over 10° from a symmetric one, leaving out those near Σ3 to Σ11. It stands for a general boundary, but isn't a draw from a real film's.", "lower grain": {"plane": "(1 -5 5)", "along_x": "[0 -1 -1]"}, "upper grain": {"plane": "(-7 -1 1)", "along_x": "[0 -1 -1]"}, "disorientation_deg": 61.9, "that_smallest_equivalent_rotation's_axis_from_the_boundary's_normal_deg": 37, "sigma": 17, "largest_strain_of_either_grain_in_the_plane_percent": 0.0, "r²SCAN_lattice_constants_A": [3.151, 3.151, 3.151]}, "guests_per_nm2": 0.71, "segregation_energy_eV": {"r²SCAN": -2.29, "PBEsol": -2.33, "RPBE": -2.09}, "resistance": {"r²SCAN": {"specific_resistance_fOhm_m2": 1.01, "conductance_per_fOhm_m2": 0.5415, "perfect_crystal's_ballistic_conductance_per_fOhm_m2": {"lower grain": 1.17, "upper grain": 1.24}, "percent_of_channels_reflected": {"lower grain": 53.7, "upper grain": 56.2}, "percent_that_must_reflect_for_want_of_a_channel_at_the_same_wavevector_of_this_cell": {"lower grain": 4.0, "upper grain": 9.0}, "change_in_the_resistance_on_every_other_k_point_percent": 0.0}, "PBEsol": {"specific_resistance_fOhm_m2": 0.963, "conductance_per_fOhm_m2": 0.5658, "perfect_crystal's_ballistic_conductance_per_fOhm_m2": {"lower grain": 1.21, "upper grain": 1.28}, "percent_of_channels_reflected": {"lower grain": 53.3, "upper grain": 55.7}, "percent_that_must_reflect_for_want_of_a_channel_at_the_same_wavevector_of_this_cell": {"lower grain": 4.0, "upper grain": 9.0}, "change_in_the_resistance_on_every_other_k_point_percent": 0.1}, "LAK": {"specific_resistance_fOhm_m2": 1.09, "conductance_per_fOhm_m2": 0.5141, "perfect_crystal's_ballistic_conductance_per_fOhm_m2": {"lower grain": 1.13, "upper grain": 1.2}, "percent_of_channels_reflected": {"lower grain": 54.5, "upper grain": 57.1}, "percent_that_must_reflect_for_want_of_a_channel_at_the_same_wavevector_of_this_cell": {"lower grain": 4.0, "upper grain": 10.0}, "change_in_the_resistance_on_every_other_k_point_percent": 0.7}}, "its_range_across_methods_as_percent_of_their_mean": 12.0, "resistivity_that_one_such_boundary_across_a_line_every_10_nm_would_add_uOhm_cm": {"r²SCAN": 10.1, "PBEsol": 9.63, "LAK": 10.9}, "the_clean_boundary": {"r²SCAN_energy_J_m2": 1.98, "specific_resistance_fOhm_m2": {"r²SCAN": 0.952, "PBEsol": 0.899, "LAK": 1.02}}, "added_resistance": {"fOhm_m2": {"r²SCAN": 0.063, "PBEsol": 0.064, "LAK": 0.061}, "as_percent_of_the_clean": {"r²SCAN": 6.6, "PBEsol": 7.2, "LAK": 6.0}, "agreement": "Every method has the resistance rise.", "fOhm_m2_on_every_other_k_point": {"r²SCAN": 0.062, "PBEsol": 0.068, "LAK": 0.055}}, "the_boundary": {"about": "In r²SCAN, against the perfect crystal with as many atoms. An atom is disturbed if its dozen or so nearest neighbours lie, as a root mean square, over 0.27 Å from their places on either side. Those counts, the distances and the holes are of the host's atoms alone. A guest's neighbours reach to 1.25 times its shortest bond to another element, allowing for the atoms' sizes.", "guests": [{"height_over_the_boundary's_plane_A": 0.4, "neighbours_A": [["Mo", 2.09], ["Mo", 2.12], ["Mo", 2.14], ["Mo", 2.19], ["Mo", 2.2], ["Mo", 2.2]], "Voronoi_volume_A3": 10.4, "Bader_charge_e": -1.55}], "the_guest_in_the_bulk": {"sort": "an added atom", "neighbours_A": [["Mo", 1.95], ["Mo", 1.95], ["Mo", 2.18], ["Mo", 2.18], ["Mo", 2.18], ["Mo", 2.18]], "Voronoi_volume_A3": 9.2, "Bader_charge_e": -1.56}, "farthest_that_a_host_atom_moved_A": 0.28, "with_the_guests": {"repeat's_area_A2": 141.8, "excess_volume_A3_per_A2": 0.25, "disturbed_atoms_per_nm2": 28.2, "thickness_of_their_layer_A": 5.2, "change_in_pairs_within_3.8_A_per_nm2": {"Mo–Mo": -5.6}, "shortest_distances_A": {"Mo–Mo": {"here": 2.39, "in_the_bulk": 2.73}}, "roomiest_hole's_distance_to_its_atoms_A": {"here": 2.19, "in_the_bulk": 1.76}}, "clean": {"repeat's_area_A2": 141.8, "excess_volume_A3_per_A2": 0.24, "disturbed_atoms_per_nm2": 29.6, "thickness_of_their_layer_A": 5.2, "change_in_pairs_within_3.8_A_per_nm2": {"Mo–Mo": -5.6}, "shortest_distances_A": {"Mo–Mo": {"here": 2.39, "in_the_bulk": 2.73}}, "roomiest_hole's_distance_to_its_atoms_A": {"here": 2.19, "in_the_bulk": 1.76}}}, "structure": {"repeat_in_the_plane_A": [[8.9117, 0.0, 0.0], [2.2279, 15.9106, 0.0]], "lower_crystal": {"fills_the_heights_below_A": -0.11, "vectors_A": [[-4.4558, 0.0, 0.0], [-2.2279, -15.9106, 0.0], [2.2279, 1.5599, 0.2206]], "atoms_A": [["Mo", 7.798, 7.955, 0.0]]}, "atoms_between_A": [["Mo", 7.797, 7.956, 0.0], ["Mo", 3.343, 7.955, 0.0], ["Mo", 5.57, 9.514, 0.226], ["Mo", 10.026, 9.514, 0.225], ["Mo", 3.341, 11.07, 0.451], ["Mo", 7.798, 11.071, 0.452], ["Mo", 5.57, 12.63, 0.685], ["Mo", 10.025, 12.63, 0.685], ["Mo", 7.797, 14.189, 0.896], ["Mo", 3.341, 14.189, 0.896], ["Mo", 10.026, 15.752, 1.097], ["Mo", 5.569, 15.752, 1.097], ["Mo", 5.57, 1.413, 1.3], ["Mo", 1.115, 1.413, 1.302], ["Mo", 7.798, 2.98, 1.522], ["Mo", 3.342, 2.981, 1.523], ["Mo", 5.569, 4.542, 1.76], ["Mo", 1.113, 4.542, 1.763], ["Mo", 3.342, 6.09, 1.995], ["Mo", 7.797, 6.09, 1.996], ["Mo", 1.113, 7.642, 2.218], ["Mo", 5.569, 7.643, 2.223], ["Mo", 7.799, 9.204, 2.428], ["Mo", 3.341, 9.204, 2.427], ["Mo", 10.025, 10.763, 2.659], ["Mo", 5.57, 10.761, 2.662], ["Mo", 3.341, 12.317, 2.898], ["Mo", 7.797, 12.317, 2.899], ["Mo", 10.025, 13.87, 3.106], ["Mo", 5.57, 13.87, 3.106], ["Mo", 3.341, 15.435, 3.291], ["Mo", 7.798, 15.436, 3.291], ["Mo", 7.798, 1.106, 3.477], ["Mo", 3.342, 1.106, 3.478], ["Mo", 1.113, 2.682, 3.703], ["Mo", 5.57, 2.683, 3.704], ["Mo", 3.339, 4.243, 3.974], ["Mo", 7.799, 4.243, 3.974], ["Mo", 1.114, 5.786, 4.25], ["Mo", 5.57, 5.783, 4.257], ["Mo", 3.338, 7.305, 4.419], ["Mo", 7.801, 7.304, 4.42], ["Mo", 10.024, 8.88, 4.615], ["Mo", 5.569, 8.882, 4.624], ["Mo", 3.34, 10.474, 4.84], ["Mo", 7.798, 10.474, 4.841], ["Mo", 5.57, 12.02, 5.135], ["Mo", 10.025, 12.016, 5.137], ["Mo", 3.343, 13.57, 5.359], ["Mo", 7.797, 13.572, 5.359], ["Mo", 5.57, 15.127, 5.489], ["Mo", 10.025, 15.126, 5.49], ["Mo", 1.114, 0.784, 5.611], ["Mo", 5.569, 0.793, 5.615], ["Mo", 3.34, 2.39, 5.848], ["Mo", 7.797, 2.39, 5.849], ["Mo", 5.569, 3.961, 6.171], ["Mo", 1.112, 3.971, 6.183], ["Mo", 3.345, 5.458, 6.576], ["Mo", 7.793, 5.458, 6.577], ["Mo", 3.339, 8.473, 6.62], ["Mo", 7.796, 8.475, 6.621], ["Mo", 5.569, 6.967, 6.889], ["Mo", 5.568, 10.08, 7.022], ["Mo", 10.024, 10.076, 7.03], ["Mo", 1.113, 6.973, 7.051], ["Mo", 3.337, 11.706, 7.366], ["Mo", 7.801, 11.705, 7.367], ["Mo", 10.025, 13.342, 7.629], ["Mo", 5.567, 13.332, 7.633], ["Mo", 7.797, 14.953, 7.736], ["Mo", 3.342, 14.943, 7.737], ["Mo", 7.794, 0.585, 7.751], ["Mo", 3.344, 0.581, 7.752], ["Mo", 1.113, 2.002, 7.885], ["Mo", 5.567, 2.024, 7.909], ["Mo", 7.747, 3.452, 8.387], ["Mo", 3.389, 3.451, 8.388], ["Mo", 5.568, 5.009, 8.854], ["Mo", 3.381, 9.278, 8.869], ["Mo", 7.757, 9.28, 8.87], ["Mo", 1.114, 4.702, 8.948], ["C", 1.111, 6.781, 9.16], ["Mo", 10.025, 11.261, 9.308], ["Mo", 5.569, 11.249, 9.311], ["Mo", 7.847, 6.597, 9.371], ["Mo", 3.288, 6.595, 9.373], ["Mo", 7.793, 13.284, 9.668], ["Mo", 3.342, 13.282, 9.672], ["Mo", 10.02, 15.405, 9.982], ["Mo", 5.568, 15.412, 9.986], ["Mo", 10.023, 8.682, 10.145], ["Mo", 5.567, 8.673, 10.189], ["Mo", 1.107, 1.936, 10.375], ["Mo", 5.565, 1.991, 10.389], ["Mo", 7.801, 10.918, 10.78], ["Mo", 3.332, 10.918, 10.78], ["Mo", 7.79, 4.18, 10.843], ["Mo", 3.341, 4.178, 10.844], ["Mo", 10.021, 13.09, 11.156], ["Mo", 5.567, 13.086, 11.157], ["Mo", 5.564, 6.289, 11.245], ["Mo", 1.108, 6.263, 11.298], ["Mo", 7.794, 15.294, 11.453], ["Mo", 3.339, 15.288, 11.458], ["Mo", 7.792, 8.398, 11.763], ["Mo", 3.337, 8.399, 11.764], ["Mo", 7.792, 1.585, 11.813], ["Mo", 3.34, 1.587, 11.815], ["Mo", 5.565, 10.575, 12.28], ["Mo", 1.109, 3.781, 12.287], ["Mo", 5.565, 3.804, 12.288], ["Mo", 10.021, 10.597, 12.29], ["Mo", 7.789, 12.79, 12.717], ["Mo", 3.339, 12.788, 12.718], ["Mo", 7.79, 5.963, 12.763], ["Mo", 3.337, 5.964, 12.764], ["Mo", 10.019, 14.997, 13.058], ["Mo", 5.564, 14.998, 13.058], ["Mo", 10.019, 8.129, 13.27], ["Mo", 5.564, 8.117, 13.274], ["Mo", 1.107, 1.267, 13.412], ["Mo", 5.564, 1.266, 13.413], ["Mo", 7.791, 10.287, 13.793], ["Mo", 3.336, 10.286, 13.793], ["Mo", 3.335, 3.451, 13.853], ["Mo", 7.79, 3.452, 13.853], ["Mo", 5.563, 12.485, 14.215], ["Mo", 10.019, 12.482, 14.217], ["Mo", 1.108, 5.631, 14.349], ["Mo", 5.563, 5.635, 14.351], ["Mo", 7.792, 14.691, 14.563], ["Mo", 3.334, 14.693, 14.564], ["Mo", 3.334, 7.807, 14.857], ["Mo", 7.793, 7.808, 14.858], ["Mo", 3.335, 0.973, 14.927], ["Mo", 7.79, 0.974, 14.928], ["Mo", 5.563, 9.981, 15.341], ["Mo", 10.019, 9.983, 15.347]], "upper_crystal": {"fills_the_heights_above_A": 15.359, "vectors_A": [[-4.4558, 0.0, 0.0], [2.228, -15.9106, 0.0], [0.0, -6.8634, 0.2206]], "atoms_A": [["Mo", 10.018, 3.138, 15.469]]}}, "run_times": ["relaxations of the guest in the boundary's holes, on the learned potential PET-MAD (276 atoms): 511 s on 32 vCPUs (Intel Xeon).", "r²SCAN relaxation of the boundary with its guest, in our DFT code (276 atoms): 32 s on one H200.", "r²SCAN single points of the grains' perfect crystals, in our DFT code (1 atoms): 9 s on one H200.", "r²SCAN relaxation of the clean boundary, in our DFT code (274 atoms): 12 s on one H200.", "relaxations of the guest in the perfect crystal's holes, on the learned potential PET-MAD (145 atoms): 44 s on 32 vCPUs (AMD EPYC).", "r²SCAN relaxation of the guest in the perfect crystal, in our DFT code, 2 runs (144 to 145 atoms): 14 to 24 s each on one H200.", "r²SCAN single point of the perfect supercell, in our DFT code, 2 runs (144 atoms): 8 to 79 s each on one H200.", "r²SCAN single point of the guest in the perfect crystal, in our DFT code (145 atoms): 89 s on one H200.", "PBEsol relaxation of the bulk, in our DFT code (1 atoms): 7 s on 16 vCPUs (AMD EPYC).", "PBEsol single point of the guest in the perfect crystal, in our DFT code (145 atoms): 55 s on one H200.", "PBEsol single point of the perfect supercell, in our DFT code (144 atoms): 38 s on one H200.", "RPBE relaxation of the bulk, in our DFT code (1 atoms): 9 s on 16 vCPUs (AMD EPYC).", "RPBE single point of the guest in the perfect crystal, in our DFT code (145 atoms): 60 s on one H100.", "RPBE single point of the perfect supercell, in our DFT code (144 atoms): 38 s on one H200.", "r²SCAN single point of the bicrystal with its guests, in our DFT code (276 atoms): 162 s on one H200.", "r²SCAN single points of the grains' perfect crystals, in our DFT code (1 atoms): 15 s on one H100.", "PBEsol single point of the bicrystal with its guests, in our DFT code (276 atoms): 82 s on one H200.", "PBEsol single points of the grains' perfect crystals, in our DFT code (1 atoms): 26 s on one H200.", "RPBE single point of the bicrystal with its guests, in our DFT code (276 atoms): 85 s on one H200.", "RPBE single points of the grains' perfect crystals, in our DFT code (1 atoms): 10 s on one H200.", "r²SCAN single point of the bicrystal, in our DFT code (274 atoms): 152 s on one H200.", "PBEsol single point of the bicrystal, in our DFT code (274 atoms): 77 s on one H200.", "RPBE single point of the bicrystal, in our DFT code (274 atoms): 82 s on one H200.", "r²SCAN transmission in our DFT code, 2 runs (410 to 411 atoms): 481 to 498 s each on one H200.", "PBEsol transmission in our DFT code, 2 runs (410 to 411 atoms): 430 to 459 s each on one H200.", "LAK transmission in our DFT code, 2 runs (410 to 411 atoms): 513 to 531 s each on one H200.", "r²SCAN relaxation of the boundary with its guests taken out again, in our DFT code (274 atoms): 22 s on one H200."]}